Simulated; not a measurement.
{"formula": "C6H9ClN2O6P2", "space_group": "P-1", "property": "electric field gradients and quadrupole couplings", "method": {"name": "r²SCAN+rVV10", "program": "dft", "known_error": "In our tests on 74 crystals, 83 quadrupole couplings of various elements lay typically 10% from the measured ones, and within 25% four times in five, though small ones can be far off."}, "notes": ["The gradients are for atoms at rest. Vzz is the tensor's principal value of largest size. A coupling is the size of eQVzz/h, for the isotope's tabulated quadrupole moment Q (Stone, IAEA, INDC(NDS)-0833, 2021). A site's number counts its element's sites in the structure's order.", "Our tests had no ²H, and no ¹⁴N in a molecule. Where water or a CH₃, NH₃ or NH₄ group turns, a measured coupling is an average, and can be far smaller.", "The remaining notes are on the crystal's structure and ground state.", "The gap in r²SCAN+rVV10 is typically 20 to 30% too narrow, by our tests."], "caution": "Some of these results are doubtful; see the notes after them.", "values": {"sites": {"C1": {"Vzz_1e21_V_per_m2": 2.91, "asymmetry": 0.02}, "C2": {"Vzz_1e21_V_per_m2": 2.17, "asymmetry": 0.36}, "C3": {"Vzz_1e21_V_per_m2": -2.1, "asymmetry": 0.67}, "C4": {"Vzz_1e21_V_per_m2": 3.0, "asymmetry": 0.44}, "C5": {"Vzz_1e21_V_per_m2": -3.23, "asymmetry": 0.35}, "C6": {"Vzz_1e21_V_per_m2": 3.33, "asymmetry": 0.24}, "H1": {"Vzz_1e21_V_per_m2": 3.16, "asymmetry": 0.25, "isotope": "2H", "quadrupole_coupling_size_MHz": 0.218, "highest_NQR_line_MHz": 0.177}, "H2": {"Vzz_1e21_V_per_m2": 2.65, "asymmetry": 0.07, "isotope": "2H", "quadrupole_coupling_size_MHz": 0.183, "highest_NQR_line_MHz": 0.14}, "H3": {"Vzz_1e21_V_per_m2": 1.36, "asymmetry": 0.12, "isotope": "2H", "quadrupole_coupling_size_MHz": 0.094, "highest_NQR_line_MHz": 0.073}, "H4": {"Vzz_1e21_V_per_m2": 1.4, "asymmetry": 0.22, "isotope": "2H", "quadrupole_coupling_size_MHz": 0.097, "highest_NQR_line_MHz": 0.078}, "H5": {"Vzz_1e21_V_per_m2": 2.24, "asymmetry": 0.17, "isotope": "2H", "quadrupole_coupling_size_MHz": 0.155, "highest_NQR_line_MHz": 0.123}, "H6": {"Vzz_1e21_V_per_m2": 2.86, "asymmetry": 0.08, "isotope": "2H", "quadrupole_coupling_size_MHz": 0.197, "highest_NQR_line_MHz": 0.152}, "H7": {"Vzz_1e21_V_per_m2": 2.79, "asymmetry": 0.1, "isotope": "2H", "quadrupole_coupling_size_MHz": 0.193, "highest_NQR_line_MHz": 0.149}, "H8": {"Vzz_1e21_V_per_m2": 2.61, "asymmetry": 0.07, "isotope": "2H", "quadrupole_coupling_size_MHz": 0.18, "highest_NQR_line_MHz": 0.138}, "H9": {"Vzz_1e21_V_per_m2": 2.83, "asymmetry": 0.05, "isotope": "2H", "quadrupole_coupling_size_MHz": 0.195, "highest_NQR_line_MHz": 0.149}, "P1": {"Vzz_1e21_V_per_m2": 1.86, "asymmetry": 0.73}, "P2": {"Vzz_1e21_V_per_m2": 3.28, "asymmetry": 0.83}, "O1": {"Vzz_1e21_V_per_m2": 8.74, "asymmetry": 0.21, "isotope": "17O", "quadrupole_coupling_size_MHz": 5.41, "highest_NQR_line_MHz": 1.61}, "O2": {"Vzz_1e21_V_per_m2": 11.0, "asymmetry": 0.38, "isotope": "17O", "quadrupole_coupling_size_MHz": 6.83, "highest_NQR_line_MHz": 1.99}, "O3": {"Vzz_1e21_V_per_m2": 8.27, "asymmetry": 0.14, "isotope": "17O", "quadrupole_coupling_size_MHz": 5.12, "highest_NQR_line_MHz": 1.53}, "O4": {"Vzz_1e21_V_per_m2": 10.1, "asymmetry": 0.74, "isotope": "17O", "quadrupole_coupling_size_MHz": 6.23, "highest_NQR_line_MHz": 1.72}, "O5": {"Vzz_1e21_V_per_m2": 7.92, "asymmetry": 0.33, "isotope": "17O", "quadrupole_coupling_size_MHz": 4.91, "highest_NQR_line_MHz": 1.44}, "O6": {"Vzz_1e21_V_per_m2": 11.9, "asymmetry": 0.58, "isotope": "17O", "quadrupole_coupling_size_MHz": 7.38, "highest_NQR_line_MHz": 2.09}, "N1": {"Vzz_1e21_V_per_m2": -10.1, "asymmetry": 0.35, "isotope": "14N", "quadrupole_coupling_size_MHz": 5.0, "highest_NQR_line_MHz": 4.19}, "N2": {"Vzz_1e21_V_per_m2": 2.72, "asymmetry": 0.27, "isotope": "14N", "quadrupole_coupling_size_MHz": 1.34, "highest_NQR_line_MHz": 1.1}, "Cl": {"Vzz_1e21_V_per_m2": 37.2, "asymmetry": 0.12, "Vzz_axis": "towards a neighbouring C", "isotope": "35Cl", "quadrupole_coupling_size_MHz": 73.5, "highest_NQR_line_MHz": 36.8}}}, "structure": {"cell": {"a": 7.573, "b": 8.508, "c": 8.99, "alpha": 110.61, "beta": 102.37, "gamma": 94.63}, "sites": [["C", "2i", 0.0546, 0.2838, 0.2515], ["C", "2i", 0.1962, 0.9753, 0.4501], ["C", "2i", 0.1935, 0.1284, 0.4228], ["C", "2i", 0.3175, 0.2711, 0.5433], ["C", "2i", 0.4139, 0.11, 0.7071], ["C", "2i", 0.427, 0.2613, 0.6831], ["H", "2i", 0.003, 0.0185, 0.2004], ["H", "2i", 0.0919, 0.3972, 0.366], ["H", "2i", 0.1852, 0.5099, 0.9547], ["H", "2i", 0.2331, 0.9842, 1.0153], ["H", "2i", 0.2867, 0.8639, 0.6173], ["H", "2i", 0.329, 0.3912, 0.5272], ["H", "2i", 0.4888, 0.0922, 0.8148], ["H", "2i", 0.5109, 0.3111, 0.2537], ["H", "2i", 0.4783, 0.628, 0.2261], ["P", "2i", 0.1858, 0.717, 0.8402], ["P", "2i", 0.2142, 0.309, 0.1299], ["O", "2i", 0.1693, 0.4516, 0.0755], ["O", "2i", 0.2057, 0.5456, 0.8561], ["O", "2i", 0.2082, 0.138, -0.0031], ["O", "2i", 0.2403, 0.8601, 0.0146], ["O", "2i", 0.2955, 0.7437, 0.7267], ["O", "2i", 0.4003, 0.3669, 0.2679], ["N", "2i", 0.0709, 0.1321, 0.2896], ["N", "2i", 0.3004, 0.9731, 0.5895], ["Cl", "2i", 0.0689, 0.7867, 0.3115]], "relaxed_in": "r²SCAN+rVV10", "starting_structure": "a measured one from the Crystallography Open Database"}, "ground_state": {"method": "r²SCAN+rVV10", "program": "dft", "energy_above_hull_meV_per_atom": 221, "magnetic_order": "none"}, "notes_on_the_results": {"notes": ["By Löwdin's projections, Cl's p orbital along the axis of Vzz holds 1.22 electrons, and the two across it 1.91 each on average. These counts move charge from anions to cations, so they compare only between sites with like neighbours, and to about 0.03 electron. In our tests such counts followed large changes of a gradient, but not always those of about 10%.", "Where the asymmetry is near 1, Vzz's sign and axis say little."]}, "run_times": {"this_property": ["r²SCAN+rVV10 single point with electric field gradients (52 atoms, 96 k-points): 31 s on 16 vCPUs (Intel Xeon).", "r²SCAN+rVV10 single point (52 atoms, 96 k-points): 48 s on 16 vCPUs (Intel Xeon).", "Together these used 21 vCPU-minutes."]}}